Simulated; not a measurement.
{"series": "decomposition of an adsorbed fragment, as the top layers change (reaction: SiH₃* → SiH₂* + H*; crystal: Si; face: (001)-2×1; cover of the other sites: none; site: the two atoms of one dimer; other atom's group: H)", "what_changes": "the top layers", "about": "These values are gathered from the members' own records, and the series may have further members that aren't given here. A pair of members is compared in the methods that have both. The methods disagree on it if two put it in opposite orders, each by more than any stated margin, and it's otherwise too close to tell if one is within that margin. Signs are counted likewise. A percentage is null where the mean size is within the margin. Agreement between methods doesn't show that they're right.", "quantities": [{"quantity": "the barrier from the lowest earlier minimum on the surface to the saddle, in eV"}, {"quantity": "the largest rise on the whole way from the reactants to the products, any desorption included, in eV"}, {"quantity": "the reaction energy, in eV", "methods_and_checks": ["Plane-wave PAW DFT on slabs in the DFT code, with no zero-point terms. A learned potential proposed the structures, r²SCAN+rVV10 converged them, and any other method is a single point on those. This sort of step missed our check against measurements. Against a barrier that we estimated from the measured lifetime of SiH₃ on Si(001) and an assumed prefactor, with zero-point terms added and the lowest of our mechanisms, r²SCAN+rVV10 was 0.34 eV too low (36% of its size). On the same structures the error was 0.34 eV (37%) in HSE06-D3(BJ), 0.53 eV (56%) in rev-vdW-DF2, 0.40 eV (43%) in RPBE. RPBE has no dispersion term, so can put a state that dispersion binds, as it does a large adsorbed molecule, far too high. The methods' agreement is therefore also counted without it."], "members": [{"member": "the crystal's own, at the two atoms of one dimer (Si–SiH₃ and Si–H)", "note": "Its own record lists a doubt. In one of its states a bare dimer is flat, and the methods disagree on what that costs.", "r²SCAN+rVV10": -0.9, "HSE06-D3(BJ)": -0.84, "rev-vdW-DF2": -0.76, "RPBE": -0.67}, {"member": "with its top layer of Ge, at the two atoms of one dimer (Ge–SiH₃ and Ge–H)", "note": "Its own record lists a doubt.", "r²SCAN+rVV10": -0.33, "HSE06-D3(BJ)": -0.3, "rev-vdW-DF2": -0.13, "RPBE": -0.03}], "agreement": {"margin": 0.03, "all methods but RPBE": {"on_each_member's_sign": {"agree": 2, "disagree": 0}, "on_each_pair's_order": {"agree": 1, "disagree": 0}}, "all methods": {"on_each_member's_sign": {"agree": 1, "disagree": 0, "too_close_to_tell": 1}, "on_each_pair's_order": {"agree": 1, "disagree": 0}}, "HSE06-D3(BJ) against r²SCAN+rVV10": {"on_each_member's_sign": {"agree": 2, "disagree": 0}, "on_each_pair's_order": {"agree": 1, "disagree": 0}, "mean_difference": 0.045, "mean_absolute_difference_as_percent_of_the_mean_size": 7.3, "mean_absolute_difference_in_changes_between_members_as_percent_of_their_mean_size": 5.3}, "rev-vdW-DF2 against r²SCAN+rVV10": {"on_each_member's_sign": {"agree": 2, "disagree": 0}, "on_each_pair's_order": {"agree": 1, "disagree": 0}, "mean_difference": 0.17, "mean_absolute_difference_as_percent_of_the_mean_size": 27.6, "mean_absolute_difference_in_changes_between_members_as_percent_of_their_mean_size": 10.5}, "RPBE against r²SCAN+rVV10": {"on_each_member's_sign": {"agree": 1, "disagree": 0, "too_close_to_tell": 1}, "on_each_pair's_order": {"agree": 1, "disagree": 0}, "mean_difference": 0.265, "mean_absolute_difference_as_percent_of_the_mean_size": 43.1, "mean_absolute_difference_in_changes_between_members_as_percent_of_their_mean_size": 12.3}}}]}